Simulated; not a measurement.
{"formula": "NaAlGe", "space_group": "P4/nmm", "property": "sound speeds, the Debye temperature, and rough estimates of the thermal conductivity", "method": {"name": "Christoffel's equation for sound, starting from the crystal as relaxed in rVV10", "program": "VASP 6.6.1", "run_in": "rVV10", "by_quantity": ["Debye temperature, longitudinal speed of sound, transverse speed of sound: rVV10, from the elastic constants"], "in_general": "The elastic constants, from strained cells in the ground state's own method, give the speeds and the Debye temperature. Cahill's model gives the conductivity of a glass, and Slack's formula a rough one for the crystal, with no scattering calculated and the anharmonicity guessed from Poisson's ratio. In our test on 51 measured crystals, with r²SCAN's elastic constants, Slack's was typically off by a factor of 2.6, either way. The ground state's own program gives the stresses. Our own scripts fit the elastic constants to them, and apply the published formulas."}, "structure": {"origin_choice": 2, "cell": {"a": 4.2, "c": 7.409}, "sites": [["Na", "2c", 0.25, 0.25, 0.3622], ["Al", "2a", 0.75, 0.25, 0], ["Ge", "2c", 0.25, 0.25, 0.7815]], "relaxed_in": "rVV10", "starting_structure": "a measured one from the Crystallography Open Database"}, "values": {"longitudinal_sound_speed_of_a_polycrystal_in_km/s": 4.51, "shear_sound_speed_of_a_polycrystal_in_km/s": 2.53, "Debye_mean_of_the_sound_speeds_in_km/s": 2.81, "highest_sound_speed_in_any_direction_in_km/s": 4.96, "lowest_sound_speed_in_any_direction_in_km/s": 2.12, "acoustic_impedance_of_a_polycrystal_in_MRayl": 14.0, "Debye_temperature_from_the_elastic_constants_in_K": 299, "least_lattice_thermal_conductivity_at_300_K_by_Cahill's_model_in_W/(m_K)": 0.64, "lattice_thermal_conductivity_at_300_K_by_Slack's_formula_in_W/(m_K)": null}, "notes_on_the_results": {"notes": ["Sound, from the elastic constants by VASP's rVV10: in a polycrystal 4.51 km/s lengthwise and 2.53 in shear, from a bulk modulus of 36.7 GPa, a shear modulus of 20.0 GPa and a density of 3.11 g/cm³. Its acoustic impedance is 14.0 MRayl.", "The three waves' speeds in km/s are 4.96, 2.42 and 2.12 along a; 4.49, 2.42 and 2.42 along c. Over all directions they range from 2.12 to 4.96.", "Debye temperature: 299 K, from a mean speed of 2.81 km/s, which is over the single crystal's directions and weights the slowest waves most.", "Cahill's model gives 0.64 W/(m K) at 300 K for the conductivity that its lattice would have as a glass, which is roughly the least that it could have.", "In rVV10 it is a metal, whose electrons carry and scatter heat, so Slack's estimate is left out."]}, "run_times": {"this_calculation": ["The learned potential PET-OMat, finite-difference Hessian to precondition DFT's relaxation, 4 runs (6 atoms): 8 to 10 s each on 4 vCPUs (Intel Xeon), summing to 36 s.", "VASP, rVV10 relaxation in a fixed cell for the elastic constants, 4 runs (6 atoms, 2,304 k-points, 3 steps): 4.3 to 10 min each on 16 vCPUs, summing to 30 min.", "Together these used 8.0 vCPU-hours."]}}